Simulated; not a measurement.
{"formula": "CaMg2Ga", "space_group": "P4/nmm", "property": "relaxed structure and formation energy", "method": {"name": "r²SCAN", "program": "dft", "known_error": "On alloys and other crystals with few anions or none in our tests, it missed measured formation enthalpies by 0.05 eV per atom and volumes by 1.5% on average. Its competing phases and elements may have used any of our builds. Put on one zero, their energies agreed within 0.13 meV per atom in nine of ten, but about one magnetic run in fifty ended in another state."}, "notes": ["A learned potential took the relaxation's first steps, and DFT finished it. No distortion of lower symmetry was looked for, except any that an order of spins or orbitals brings, so the crystal may be unstable against one.", "The hull is built from a list of measured and predicted phases of these elements, in the same method. Most of those were relaxed by a learned potential and then loosely by DFT, which in a few left the potential's cell as it was.", "The states at the Fermi level are averaged over about 0.1 eV.", "A label such as Mg1 counts that element's sites, in the structure's order.", "The formation energy is relative to fcc Ca, hcp Mg and α-Ga."], "structure": {"origin_choice": 2, "cell": {"a": 4.248, "c": 10.966}, "sites": [["Ca", "2c", 0.25, 0.25, 0.2536], ["Mg", "2a", 0.75, 0.25, 0], ["Mg", "2c", 0.25, 0.25, 0.57], ["Ga", "2c", 0.25, 0.25, 0.8304]], "relaxed_in": "r²SCAN", "before_relaxation": {"source": "a calculated one from the Alexandria database", "space_group": "P4/nmm", "origin_choice": 2, "cell": {"a": 4.25, "c": 11.066}, "sites": [["Ca", "2c", 0.25, 0.25, 0.257], ["Mg", "2a", 0.75, 0.25, 0], ["Mg", "2c", 0.25, 0.25, 0.5657], ["Ga", "2c", 0.25, 0.25, 0.8279]]}}, "values": {"formation_energy_eV_per_atom": -0.259, "energy_above_hull_meV_per_atom": 41, "cohesive_energy_eV_per_atom": 2.35, "band_gap_eV": 0.0, "states_at_fermi_level_per_eV_per_atom": 0.4, "unenhanced_sommerfeld_coefficient_mJ_per_K2_per_mol_of_atoms": 0.94, "density_g_per_cm3": 2.66, "volume_Å3_per_atom": 24.74, "magnetic_order": "none", "dimensions_of_bonding": 3, "is_polar": false, "nearest_neighbours_Å": {"Mg–Ga": 2.82, "Ca–Ga": 3.14}, "neighbours": {"Ca": "4 Ga at 3.14 Å and 9 Mg (1 at 3.47, 4 at 3.50 and 4 at 3.57 Å)", "Mg1": "4 Ga at 2.82 Å, 4 Mg at 3.00 Å and 4 Ca at 3.50 Å [cuboctahedron]", "Mg2": "1 Ga at 2.86 Å, 4 Mg at 3.37 Å and 5 Ca (1 at 3.47 and 4 at 3.57 Å)", "Ga": "5 Mg (4 at 2.82 and 1 at 2.86 Å) and 4 Ca at 3.14 Å"}, "lowest_mixture_of_other_formulas": [{"formula": "CaMgGa", "space_group": "P-62m", "share_of_atoms": 0.75, "formation_energy_eV_per_atom": -0.395, "structure_is_from": "Alexandria"}, {"formula": "Mg", "share_of_atoms": 0.25}], "energy_above_that_mixture_meV_per_atom": 37}, "notes_on_the_results": {"notes": ["The crystal lies 41 meV per atom above another structure of this formula, one from Alexandria in space group Cmcm. That structure has a formation energy of −0.301 eV per atom and 24.2 Å³ per atom, and is listed with 8 atoms in its primitive cell. On its own mesh of k-points, that structure's gap is zero in r²SCAN.", "No lower state came from starting with parallel or opposed spins."]}, "run_times": {"relaxation_and_ground_state": ["The learned potential PET-MAD, first guess at the structure, which DFT may not use (8 atoms): 10 s on 4 vCPUs (AMD EPYC).", "r²SCAN single point, 9 runs: from 9 s (8 atoms, 216 k-points, light settings) to 35 s (16 atoms, 98 k-points, spin-polarised, light settings) on 4 vCPUs, summing to 3.0 min.", "r²SCAN single point, 2 runs (16 atoms, 108 k-points, spin-polarised, light settings): 11 s each on 16 vCPUs.", "r²SCAN relaxation (8 atoms, 196 k-points, 5 steps): 20 s on 4 vCPUs (AMD EPYC).", "r²SCAN single point with band energies (8 atoms, 256 k-points, bands at 121 k-points): 8 s on 16 vCPUs (Intel Xeon).", "Together these used 22 vCPU-minutes."]}}